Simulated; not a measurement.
{"formula": "Fe4Te3Se", "space_group": "P1", "property": "magnetic ordering temperature, exchange couplings and magnons", "method": {"name": "r²SCAN linear response, with a classical Monte Carlo", "program": "The DFT code and UppASD 6.0.2", "known_error": "On insulators it came within a fifth of the measured ordering temperature for 10 of 16 in our first test, but within a quarter for only 3 of 11 in a second, where it gave 0.5 to 5 times the measured one."}, "notes": ["The spins are turned slightly, with all the electrons free to relax, and the energy is mapped on E = −Σ J e·e over pairs of unit vectors, so a positive J favours parallel spins.", "The response is on a k-mesh of 96 points, with 172 empty bands and a smearing of 0.05 eV.", "The Curie–Weiss temperature is much rougher than an ordering temperature, and can have the wrong sign where couplings compete.", "With the same couplings, quantum spins S would have mean-field and Curie–Weiss temperatures (S + 1)/S times as large as these classical ones.", "For Cr, Mn, Fe and Ni, r²SCAN's couplings are about 1.1 to 1.7 times too strong (judging by Alaei et al., arXiv:2504.15764). Classical spins order too low, which partly hides that in the temperature.", "An element's sites are numbered as they come in the structure.", "The values leave out spin–orbit coupling.", "The remaining notes are on the crystal's structure and ground state.", "In square sheets of Fe in tetrahedra, r²SCAN gives moments that are too large, and often a gap. Real crystals with such sheets are mostly metals, with smaller moments or, as in FeSe and LiFeAs, no magnetic order.", "r²SCAN+rVV10 can choose the wrong magnetic order, or give one to a crystal that really has none."], "caution": "Some of these results are doubtful; see the notes after them.", "values": {"neel_temperature_K": null}, "structure": {"cell": {"a": 3.953, "b": 6.256, "c": 7.76, "alpha": 89.13, "beta": 88.26, "gamma": 87.98}, "sites": [["Fe", "1a", 0, 0, 0], ["Fe", "1a", 0.0315, 0.0142, 0.5096], ["Fe", "1a", 0.4672, 0.9983, 0.7474], ["Fe", "1a", 0.5069, 0.0008, 0.2634], ["Te", "1a", 0.4859, 0.269, 0.0021], ["Te", "1a", 0.5261, 0.29, 0.5003], ["Te", "1a", 0.9719, 0.7225, 0.7546], ["Se", "1a", 0.0191, 0.7777, 0.2602]], "relaxed_in": "r²SCAN+rVV10", "starting_structure": "a calculated one from the Materials Project"}, "ground_state": {"method": "r²SCAN+rVV10", "program": "dft", "energy_above_hull_meV_per_atom": 0, "magnetic_order": "antiferromagnetic"}, "notes_on_the_results": {"notes": ["None of the figures below is given as a value, since r²SCAN gives its sheets of Fe a gap and moments that are probably false, and with those it orders FeTe at ten times its measured temperature.", "In this calculation it is an insulator. Its spins are Fe3 3.21, Fe4 3.29, Fe2 3.25 and Fe1 3.27 μB, with what they induce around them.", "The chief couplings in meV, each with the first atom's number of such neighbours and how their spins lie: Fe3–Fe2 +108.3 (1 at 2.56 Å, parallel), −86.4 (1 at 2.86 Å, opposed), −0.9 (1 at 6.74 Å, parallel), −0.4 (1 at 6.74 Å, opposed); Fe4–Fe2 +61.0 (1 at 2.64 Å, parallel), −104.9 (1 at 2.87 Å, opposed); Fe3–Fe1 +63.1 (1 at 2.65 Å, parallel), −96.0 (1 at 2.92 Å, opposed); Fe4–Fe1 +34.8 (1 at 2.78 Å, parallel), −88.4 (1 at 2.91 Å, opposed). They are chosen by strength, number and nearness, and the strongest left out is Fe4–Fe4 −25.9 (2 at 3.95 Å, opposed).", "All of one atom's couplings add up to: Fe3 +393, Fe4 +369, Fe2 +408, Fe1 +369 meV. In such a sum each counts as positive where it favours this order. The model fades them out between 7 and 14 Å, and each sum is of the faded ones, though the chief couplings are given whole. In the model, parallel spins lie 254 meV per spin above this order, with the structure held.", "In the model this order is stable against every small turn, so no spiral, canting or other order lies lower.", "In a classical Monte Carlo (UppASD) it orders at 761 K, against 1490 K in mean field. In one direction its order has next to no stiffness, since its layers or chains are hardly coupled or since couplings cancel, and a lone layer or chain of such spins never quite orders. So the Monte Carlo's figure is only an estimate: the temperature at which the order spreads across the finite sample that was simulated, or across one of its layers. Whether and where the real crystal orders would depend on its anisotropy and on quantum fluctuations, which are left out. The Curie–Weiss temperature is −482 K for these classical spins.", "Magnons, by UppASD's linear spin-wave theory without anisotropy: their band is 340 meV wide, and long waves travel at 73 km/s in the fastest direction and 1.9 in the slowest.", "The remaining notes are on the crystal's structure and ground state.", "The crystal's relaxation began in space group Pmm2 with 8 atoms in the primitive cell, and didn't keep that symmetry."]}, "run_times": {"this_property": ["r²SCAN single point (16 atoms, 48 k-points, spin-polarised, light settings): 22 s on 16 vCPUs (Intel Xeon).", "r²SCAN single point with exchange couplings (16 atoms, 96 k-points, spin-polarised): 55 min on 32 vCPUs (Intel Xeon).", "UppASD, classical Heisenberg Monte Carlo temperature scan with the model's ground state and spin waves (8 spins and 998 couplings per cell, supercells of some thousands of spins): 39 s on 16 vCPUs (Intel Xeon).", "Together these used 29 vCPU-hours."]}}